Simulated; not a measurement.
{"formula": "Ca2RhAl", "space_group": "R3m", "property": "Bader charges", "method": {"name": "r²SCAN+rVV10, with Bader's analysis of the density", "program": "our DFT code", "known_error": "In our tests on over 100 crystals, our DFT code's and VASP's mean charges of an element differed by 0.01 e in the median, and by about 0.3 e at most, in perchlorates, where our DFT code's match a calculation with all the electrons."}, "notes": ["A Bader charge is not an oxidation state: in a salt it's usually smaller, and in an alloy it also counts how the atoms share the space.", "Our own script averages the atoms' charges, and gives any maximum of the density on a bond between two like atoms of a non-metal or metalloid to those atoms.", "Electrons between the atoms, as in an electride, count as an atom's unless the density has a maximum there."], "structure": {"cell": {"a": 4.181, "c": 22.531}, "sites": [["Ca", "3a", 0, 0, 0], ["Ca", "3a", 0, 0, 0.1787], ["Rh", "3a", 0, 0, 0.4221], ["Al", "3a", 0, 0, 0.7562]], "relaxed_in": "r²SCAN+rVV10", "starting_structure": "a calculated one from the Alexandria database"}, "values": {"mean_charges_e": {"Ca": 1.06, "Rh": -3.22, "Al": 1.1}, "mean_basin_volumes_Å3": {"Ca": 25.8, "Rh": 46.5, "Al": 15.5}}, "ground_state": {"method": "r²SCAN+rVV10", "program": "our DFT code", "energy_above_hull_meV_per_atom": 119, "magnetic_order": "none"}, "run_times": {"this_property": ["Our DFT code, r²SCAN+rVV10 single point with Bader charges (4 atoms, 2,048 k-points): 25 s on 4 vCPUs (AMD EPYC)."]}}